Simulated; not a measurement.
{"formula": "ZnPdO3", "space_group": "R-3", "property": "relaxed structure and formation energy", "method": {"name": "r²SCAN", "program": "dft", "known_error": "On oxides and halides in our tests, it missed measured formation enthalpies by 0.07 eV per atom and volumes by 1% on average. Its competing phases and elements may have used any of our builds. Put on one zero, their energies agreed within 0.13 meV per atom in nine of ten, but about one magnetic run in fifty ended in another state."}, "notes": ["A learned potential took the relaxation's first steps, and DFT finished it. No distortion of lower symmetry was looked for, except any that an order of spins or orbitals brings, so the crystal may be unstable against one.", "The hull is built from a list of measured and predicted phases of these elements, in the same method. Most of those were relaxed by a learned potential and then loosely by DFT, which in a few left the potential's cell as it was.", "In our tests the cohesive energies of 22 transition metals missed by 0.4 eV per atom on average, and a compound carries its elements' errors in proportion.", "The formation energy is relative to hcp Zn, fcc Pd (ferromagnetic in r²SCAN, unlike the real metal; the moments lower that metal by about 10 meV per Pd atom) and O₂ molecules.", "Our list of phases has no other structure of this formula, so none was compared.", "The gap of an oxide of Zn, Cd, In or tetravalent Sn in r²SCAN is often half the real one."], "structure": {"cell": {"a": 5.153, "c": 13.815}, "sites": [["Zn", "6c", 0, 0, 0.1328], ["Pd", "6c", 0, 0, 0.3409], ["O", "18f", 0.0143, 0.3118, 0.2519]], "relaxed_in": "r²SCAN", "before_relaxation": {"source": "a calculated one from the Open Quantum Materials Database", "space_group": "R-3", "cell": {"a": 5.197, "c": 13.811}, "sites": [["Zn", "6c", 0, 0, 0.1327], ["Pd", "6c", 0, 0, 0.3417], ["O", "18f", 0.0152, 0.3116, 0.2506]]}}, "values": {"formation_energy_eV_per_atom": -0.944, "energy_above_hull_meV_per_atom": 27, "cohesive_energy_eV_per_atom": 3.76, "band_gap_eV": 1.52, "gap_is_direct": false, "least_direct_gap_eV": 1.63, "density_g_per_cm3": 6.89, "volume_Å3_per_atom": 10.59, "magnetic_order": "none", "dimensions_of_bonding": 3, "is_polar": false, "nearest_neighbours_Å": {"Zn–O": 1.98, "Pd–O": 2.0}, "neighbours": {"Zn": "6 O (3 at 1.98 and 3 at 2.27 Å) [ZnO₆ octahedron, uneven bonds, angles 73 to 108°]", "Pd": "6 O (3 at 2.00 and 3 at 2.02 Å) [PdO₆ octahedron, angles 84 to 97°]", "O": "2 Zn at 1.98 and 2.27 Å and 2 Pd at 2.00 and 2.02 Å"}, "shortest_distances_of_other_pairs_Å": {"Zn–Pd": 2.88, "Pd–Pd": 2.98, "Zn–Zn": 3.12}, "lowest_mixture_of_other_formulas": [{"formula": "Zn2PdO4", "space_group": "P4_122", "share_of_atoms": 0.56, "formation_energy_eV_per_atom": -1.18, "structure_is_from": "Alexandria"}, {"formula": "ZnPd3O6", "space_group": "Cmmm", "share_of_atoms": 0.4, "formation_energy_eV_per_atom": -0.772, "structure_is_by_analogy": true}, {"formula": "O2", "space_group": "C2/m", "share_of_atoms": 0.04, "formation_energy_eV_per_atom": -0.028, "structure_is_from": "the Materials Project"}], "energy_above_that_mixture_meV_per_atom": 27}, "notes_on_the_results": {"notes": ["Through its 6 O, Zn shares a face with 1 Pd, edges with 3 Zn, and corners with 9 Pd. Through its 6 O, Pd shares a face with 1 Zn, edges with 3 Pd, and corners with 9 Zn.", "The relaxed crystal is itself among the listed phases, one from OQMD.", "No moments survive from a start with parallel spins.", "The band gap is indirect, from a point near k = (0.31, 0.09, 1.11) to a point near k = (0.18, 0.37, 1.01). The least direct gap lies at a point near k = (0.18, 0.37, 0.98). Here k is in the reciprocal axes of the conventional cell."]}, "run_times": {"relaxation_and_ground_state": ["The learned potential PET-MAD, first guess at the structure, which DFT may not use (10 atoms): 12 s on 4 vCPUs (AMD EPYC).", "r²SCAN single point, 2 runs (10 atoms): 8 s (98 k-points, spin-polarised) and 14 s (7×7×7 k-mesh) on 4 vCPUs (AMD EPYC).", "r²SCAN relaxation (10 atoms, 98 k-points, 6 steps): 11 s on 4 vCPUs (AMD EPYC).", "r²SCAN single point with band energies, 3 runs (10 atoms, 98 k-points): from 5 s (bands at 45 k-points) to 9 s (bands at 92 k-points) on 4 vCPUs (AMD EPYC), summing to 22 s.", "Together these used 4.5 vCPU-minutes."]}}